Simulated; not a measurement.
{"material": "amorphous Hf₀.₆Mg₀.₄O₁.₆ on GaN", "family": "amorphous insulators on GaN and silicon carbide", "design": {"channel": "GaN", "host": "Hf", "guest": "Mg", "share": 0.4, "nitrogen": 0}, "what": "one periodic stack of amorphous Hf₀.₆Mg₀.₄O₁.₆ and GaN(0001), with two interfaces", "formula": "Ga120Hf27Mg18H18N120O81", "method": "Quenched from the melt with the learned potential PET-MAD, and partly relaxed in r²SCAN with the channel's inner planes held. The barriers use this stack's line-up, HSE06 edges for the channel, and dielectric-dependent PBE0 edges for the vibrating glass. The channel is two mirrored halves, whose backs are capped with hydrogen and face each other across a gap.", "check_against_measurements": {"summary": "Barriers for holes were compared with 18 photoemission values from three groups, mostly of simple oxides on GaN. A change of insulator within one group's values was 0.63 eV off, against 1.03 eV for predicting no change, but among the metal oxides alone it was hardly better than predicting no change. Barriers for electrons failed the same check (1.6 eV off, no better than no change), and oxynitrides, the interface's own dipole and the other properties are unchecked.", "properties": {"barrier for holes": {"bar": "missed, with an error in a change of 0.63 eV, where 0.5 was allowed and predicting no change gives 1.03", "least_change_taken_as_resolved": "0.65 eV"}}, "failed": {"barrier for electrons": "an error in a change of 1.63 eV, against a bar of 0.50 and 1.60 for predicting no change"}}, "known_limit": "Against 12 measured cases on GaN and SiC, ten of this method's conduction edges were within about 0.8 eV, as often high as low. MgO's was about 3 eV too low, and that of an oxide of Al and Ti 1.5 eV too high. So a change in the barrier for electrons between insulators was no better than predicting none.", "caveats": ["By our own rule, a cell is partly crystallised if its cations' strongest Bragg peak is over half a perfect crystal's. Glassy ones have 0.15 to 0.4 of it, and some lie between.", "The hybrid's gaps of these glasses can miss those of real films by about 2 eV either way. Silica's is 9.9 eV against a measured 8.9 (Afanas'ev and Stesmans, 2000), and MgO's barriers on GaN are 2.3 eV for holes and 0.1 for electrons, against a measured 1.2 and 2.8 (Supardan and colleagues, 2019)."], "against_photoemission": "This very pair wasn't compared. In the check's HfO₂ on GaN, the barrier for holes is 0.31 eV above the median of 2 series of measurements (whose values span 1.3 eV). This design may miss by another amount.", "quench_ps": 13.8, "partly_crystallised": false, "strongest_bragg_peak_of_the_cations": 0.2, "barriers_ev": {"electrons": 1.877, "holes": 1.208}, "r2scan_gap_at_one_k_point_ev": 2.421, "largest_force_left_ev_angstrom": 0.084, "structure_from_learned_potential": {"lattice_angstrom": [[9.567, 5.524, 0.0], [-9.567, 5.524, 0.0], [0.0, 0.0, 46.761]], "sites_fractional": [["Ga", 1.0, 0.5037, 0.6011], ["Ga", 0.1692, 0.8399, 0.5982], ["Ga", 0.9986, 0.9977, 0.6009], ["Ga", 0.164, 0.3316, 0.6005], ["Ga", 0.3344, 0.6642, 0.6002], ["Ga", 0.3352, 0.1673, 0.6], ["Ga", 0.5001, 0.5, 0.5992], ["Ga", 0.6664, 0.8298, 0.5992], ["Ga", 0.4964, 0.9991, 0.5998], ["Ga", 0.6712, 0.3357, 0.599], ["Ga", 0.8308, 0.6644, 0.5991], ["Ga", 0.8302, 0.1666, 0.6004], ["N", 0.1685, 0.6681, 0.587], ["N", 0.3356, 0.0039, 0.5847], ["N", 0.1658, 0.1638, 0.5871], ["N", 0.3309, 0.4967, 0.5863], ["N", 0.5002, 0.8322, 0.5866], ["N", 0.5023, 0.3342, 0.5863], ["N", 0.6662, 0.6656, 0.5854], ["N", 0.8329, 0.9997, 0.5868], ["N", 0.6652, 0.166, 0.5865], ["N", 0.8361, 0.5023, 0.5855], ["N", 0.9974, 0.8328, 0.5864], ["N", 0.9969, 0.3352, 0.5871], ["Ga", 0.1668, 0.6663, 0.5449], ["Ga", 0.3342, 0.001, 0.5438], ["Ga", 0.1666, 0.166, 0.5449], ["Ga", 0.3328, 0.4994, 0.5446], ["Ga", 0.4999, 0.8332, 0.5446], ["Ga", 0.5002, 0.3333, 0.5446], ["Ga", 0.6665, 0.6664, 0.544], ["Ga", 0.8336, 0.0001, 0.5448], ["Ga", 0.6665, 0.1665, 0.5446], ["Ga", 0.8341, 0.5004, 0.5442], ["Ga", 0.9995, 0.8336, 0.5445], ["Ga", 0.9995, 0.3339, 0.545], ["N", 0.0, 0.5, 0.5308], ["N", 0.1667, 0.8333, 0.5308], ["N", 0.0, 0.0, 0.5308], ["N", 0.1667, 0.3333, 0.5308], ["N", 0.3333, 0.6667, 0.5308], ["N", 0.3333, 0.1667, 0.5308], ["N", 0.5, 0.5, 0.5308], ["N", 0.6667, 0.8333, 0.5308], ["N", 0.5, 0.0, 0.5308], ["N", 0.6667, 0.3333, 0.5308], ["N", 0.8333, 0.6667, 0.5308], ["N", 0.8333, 0.1667, 0.5308], ["Ga", 0.0, 0.5, 0.4889], ["Ga", 0.1667, 0.8333, 0.4889], ["Ga", 0.0, 0.0, 0.4889], ["Ga", 0.1667, 0.3333, 0.4889], ["Ga", 0.3333, 0.6667, 0.4889], ["Ga", 0.3333, 0.1667, 0.4889], ["Ga", 0.5, 0.5, 0.4889], ["Ga", 0.6667, 0.8333, 0.4889], ["Ga", 0.5, 0.0, 0.4889], ["Ga", 0.6667, 0.3333, 0.4889], ["Ga", 0.8333, 0.6667, 0.4889], ["Ga", 0.8333, 0.1667, 0.4889], ["N", 0.1667, 0.6667, 0.4752], ["N", 0.3333, 1.0, 0.4752], ["N", 0.1667, 0.1667, 0.4752], ["N", 0.3333, 0.5, 0.4752], ["N", 0.5, 0.8333, 0.4752], ["N", 0.5, 0.3333, 0.4752], ["N", 0.6667, 0.6667, 0.4752], ["N", 0.8333, 1.0, 0.4752], ["N", 0.6667, 0.1667, 0.4752], ["N", 0.8333, 0.5, 0.4752], ["N", 0.0, 0.8333, 0.4752], ["N", 1.0, 0.3333, 0.4752], ["Ga", 0.1667, 0.6667, 0.4334], ["Ga", 0.3333, 1.0, 0.4334], ["Ga", 0.1667, 0.1667, 0.4334], ["Ga", 0.3333, 0.5, 0.4334], ["Ga", 0.5, 0.8333, 0.4334], ["Ga", 0.5, 0.3333, 0.4334], ["Ga", 0.6667, 0.6667, 0.4334], ["Ga", 0.8333, 1.0, 0.4334], ["Ga", 0.6667, 0.1667, 0.4334], ["Ga", 0.8333, 0.5, 0.4334], ["Ga", 0.0, 0.8333, 0.4334], ["Ga", 1.0, 0.3333, 0.4334], ["N", 0.0, 0.5, 0.4197], ["N", 0.1667, 0.8333, 0.4197], ["N", 0.0, 0.0, 0.4197], ["N", 0.1667, 0.3333, 0.4197], ["N", 0.3333, 0.6667, 0.4197], ["N", 0.3333, 0.1667, 0.4197], ["N", 0.5, 0.5, 0.4197], ["N", 0.6667, 0.8333, 0.4197], ["N", 0.5, 0.0, 0.4197], ["N", 0.6667, 0.3333, 0.4197], ["N", 0.8333, 0.6667, 0.4197], ["N", 0.8333, 0.1667, 0.4197], ["Ga", 0.0, 0.5, 0.3779], ["Ga", 0.1667, 0.8333, 0.3779], ["Ga", 0.0, 0.0, 0.3779], ["Ga", 0.1667, 0.3333, 0.3779], ["Ga", 0.3333, 0.6667, 0.3779], ["Ga", 0.3333, 0.1667, 0.3779], ["Ga", 0.5, 0.5, 0.3779], ["Ga", 0.6667, 0.8333, 0.3779], ["Ga", 0.5, 0.0, 0.3779], ["Ga", 0.6667, 0.3333, 0.3779], ["Ga", 0.8333, 0.6667, 0.3779], ["Ga", 0.8333, 0.1667, 0.3779], ["N", 0.1667, 0.6667, 0.3642], ["N", 0.3333, 1.0, 0.3642], ["N", 0.1667, 0.1667, 0.3642], ["N", 0.3333, 0.5, 0.3642], ["N", 0.5, 0.8333, 0.3642], ["N", 0.5, 0.3333, 0.3642], ["N", 0.6667, 0.6667, 0.3642], ["N", 0.8333, 1.0, 0.3642], ["N", 0.6667, 0.1667, 0.3642], ["N", 0.8333, 0.5, 0.3642], ["N", 0.0, 0.8333, 0.3642], ["N", 1.0, 0.3333, 0.3642], ["H", 0.3333, 1.0, 0.3424], ["H", 0.1667, 0.1667, 0.3424], ["H", 0.3333, 0.5, 0.3424], ["H", 0.5, 0.8333, 0.3424], ["H", 0.6667, 0.6667, 0.3424], ["H", 0.6667, 0.1667, 0.3424], ["H", 0.8333, 0.5, 0.3424], ["H", 0.0, 0.8333, 0.3424], ["H", 1.0, 0.3333, 0.3424], ["Ga", 0.9994, 0.5001, 0.0017], ["Ga", 0.1663, 0.8342, 0.9974], ["Ga", 0.0034, 0.0048, 0.999], ["Ga", 0.168, 0.3351, 0.001], ["Ga", 0.3311, 0.6651, 0.0012], ["Ga", 0.3322, 0.1681, 0.9997], ["Ga", 0.502, 0.5012, 0.002], ["Ga", 0.6682, 0.835, 0.0007], ["Ga", 0.4983, 0.9999, 0.9993], ["Ga", 0.6675, 0.3325, 0.0021], ["Ga", 0.8356, 0.6693, 0.0006], ["Ga", 0.833, 0.1659, 0.9997], ["N", 0.1665, 0.6687, 0.0138], ["N", 0.3326, 0.0015, 0.0128], ["N", 0.1672, 0.1681, 0.014], ["N", 0.3349, 0.5008, 0.0146], ["N", 0.4995, 0.8337, 0.0134], ["N", 0.5006, 0.3331, 0.014], ["N", 0.6687, 0.6688, 0.0142], ["N", 0.8353, 0.0004, 0.0134], ["N", 0.6656, 0.165, 0.0138], ["N", 0.8324, 0.4999, 0.0146], ["N", 0.0025, 0.8379, 0.0131], ["N", 0.9986, 0.3317, 0.014], ["Ga", 0.1668, 0.6677, 0.0555], ["Ga", 0.333, 1.0, 0.0548], ["Ga", 0.1667, 0.1664, 0.0555], ["Ga", 0.3334, 0.5001, 0.0561], ["Ga", 0.5001, 0.8338, 0.0554], ["Ga", 0.4996, 0.3327, 0.0558], ["Ga", 0.6675, 0.6673, 0.0558], ["Ga", 0.8343, 0.0002, 0.0553], ["Ga", 0.6665, 0.1659, 0.0556], ["Ga", 0.8334, 0.5003, 0.056], ["Ga", 0.0012, 0.8346, 0.0549], ["Ga", 0.9995, 0.3327, 0.0556], ["N", 0.0, 0.5, 0.0692], ["N", 0.1667, 0.8333, 0.0692], ["N", 0.0, 0.0, 0.0692], ["N", 0.1667, 0.3333, 0.0692], ["N", 0.3333, 0.6667, 0.0692], ["N", 0.3333, 0.1667, 0.0692], ["N", 0.5, 0.5, 0.0692], ["N", 0.6667, 0.8333, 0.0692], ["N", 0.5, 0.0, 0.0692], ["N", 0.6667, 0.3333, 0.0692], ["N", 0.8333, 0.6667, 0.0692], ["N", 0.8333, 0.1667, 0.0692], ["Ga", 0.0, 0.5, 0.1111], ["Ga", 0.1667, 0.8333, 0.1111], ["Ga", 0.0, 0.0, 0.1111], ["Ga", 0.1667, 0.3333, 0.1111], ["Ga", 0.3333, 0.6667, 0.1111], ["Ga", 0.3333, 0.1667, 0.1111], ["Ga", 0.5, 0.5, 0.1111], ["Ga", 0.6667, 0.8333, 0.1111], ["Ga", 0.5, 0.0, 0.1111], ["Ga", 0.6667, 0.3333, 0.1111], ["Ga", 0.8333, 0.6667, 0.1111], ["Ga", 0.8333, 0.1667, 0.1111], ["N", 0.1667, 0.6667, 0.1248], ["N", 0.3333, 1.0, 0.1248], ["N", 0.1667, 0.1667, 0.1248], ["N", 0.3333, 0.5, 0.1248], ["N", 0.5, 0.8333, 0.1248], ["N", 0.5, 0.3333, 0.1248], ["N", 0.6667, 0.6667, 0.1248], ["N", 0.8333, 1.0, 0.1248], ["N", 0.6667, 0.1667, 0.1248], ["N", 0.8333, 0.5, 0.1248], ["N", 0.0, 0.8333, 0.1248], ["N", 1.0, 0.3333, 0.1248], ["Ga", 0.1667, 0.6667, 0.1666], ["Ga", 0.3333, 1.0, 0.1666], ["Ga", 0.1667, 0.1667, 0.1666], ["Ga", 0.3333, 0.5, 0.1666], ["Ga", 0.5, 0.8333, 0.1666], ["Ga", 0.5, 0.3333, 0.1666], ["Ga", 0.6667, 0.6667, 0.1666], ["Ga", 0.8333, 1.0, 0.1666], ["Ga", 0.6667, 0.1667, 0.1666], ["Ga", 0.8333, 0.5, 0.1666], ["Ga", 0.0, 0.8333, 0.1666], ["Ga", 1.0, 0.3333, 0.1666], ["N", 0.0, 0.5, 0.1803], ["N", 0.1667, 0.8333, 0.1803], ["N", 0.0, 0.0, 0.1803], ["N", 0.1667, 0.3333, 0.1803], ["N", 0.3333, 0.6667, 0.1803], ["N", 0.3333, 0.1667, 0.1803], ["N", 0.5, 0.5, 0.1803], ["N", 0.6667, 0.8333, 0.1803], ["N", 0.5, 0.0, 0.1803], ["N", 0.6667, 0.3333, 0.1803], ["N", 0.8333, 0.6667, 0.1803], ["N", 0.8333, 0.1667, 0.1803], ["Ga", 0.0, 0.5, 0.2222], ["Ga", 0.1667, 0.8333, 0.2222], ["Ga", 0.0, 0.0, 0.2222], ["Ga", 0.1667, 0.3333, 0.2222], ["Ga", 0.3333, 0.6667, 0.2222], ["Ga", 0.3333, 0.1667, 0.2222], ["Ga", 0.5, 0.5, 0.2222], ["Ga", 0.6667, 0.8333, 0.2222], ["Ga", 0.5, 0.0, 0.2222], ["Ga", 0.6667, 0.3333, 0.2222], ["Ga", 0.8333, 0.6667, 0.2222], ["Ga", 0.8333, 0.1667, 0.2222], ["N", 0.1667, 0.6667, 0.2359], ["N", 0.3333, 1.0, 0.2359], ["N", 0.1667, 0.1667, 0.2359], ["N", 0.3333, 0.5, 0.2359], ["N", 0.5, 0.8333, 0.2359], ["N", 0.5, 0.3333, 0.2359], ["N", 0.6667, 0.6667, 0.2359], ["N", 0.8333, 1.0, 0.2359], ["N", 0.6667, 0.1667, 0.2359], ["N", 0.8333, 0.5, 0.2359], ["N", 0.0, 0.8333, 0.2359], ["N", 1.0, 0.3333, 0.2359], ["H", 0.3333, 1.0, 0.2577], ["H", 0.1667, 0.1667, 0.2577], ["H", 0.3333, 0.5, 0.2577], ["H", 0.5, 0.8333, 0.2577], ["H", 0.6667, 0.6667, 0.2577], ["H", 0.6667, 0.1667, 0.2577], ["H", 0.8333, 0.5, 0.2577], ["H", 0.0, 0.8333, 0.2577], ["H", 1.0, 0.3333, 0.2577], ["O", 0.4389, 0.7769, 0.915], ["Mg", 0.2513, 0.3823, 0.7707], ["O", 0.4755, 0.2799, 0.8004], ["O", 0.9618, 0.6631, 0.9107], ["O", 0.4995, 0.1762, 0.9134], ["Hf", 0.8494, 0.5089, 0.9391], ["O", 0.857, 0.6643, 0.962], ["Hf", 0.6609, 0.1432, 0.9358], ["O", 0.5113, 0.141, 0.6897], ["O", 0.3278, 0.6525, 0.961], ["Hf", 0.8342, 0.5078, 0.6652], ["O", 0.1203, 0.5194, 0.9037], ["O", 0.8039, 0.1367, 0.961], ["O", 0.1853, 0.5554, 0.7275], ["Hf", 0.675, 0.2531, 0.7155], ["Hf", 0.5668, 0.7073, 0.7733], ["Hf", 0.8067, 0.6877, 0.8887], ["O", 0.0151, 0.0264, 0.9584], ["O", 0.6052, 0.8368, 0.8058], ["Hf", 0.1152, 0.6717, 0.8814], ["O", 0.7014, 0.0199, 0.9104], ["O", 0.0568, 0.7465, 0.8006], ["Mg", 0.5493, 0.9922, 0.7713], ["Mg", 0.0786, 0.8808, 0.8306], ["O", 0.418, 0.575, 0.8508], ["O", 0.2031, 0.8032, 0.7421], ["Hf", 0.5063, 0.3445, 0.9379], ["Mg", 0.329, 0.7497, 0.7133], ["Hf", 0.1641, 0.2017, 0.9337], ["O", 0.6921, 0.1334, 0.7977], ["Mg", 0.1856, 0.6974, 0.6517], ["O", 0.5141, 0.5096, 0.9619], ["Mg", 0.9678, 0.0075, 0.7736], ["O", 0.6607, 0.5649, 0.8584], ["Hf", 0.8216, 0.8062, 0.6661], ["O", 0.3302, 0.6518, 0.6403], ["O", 0.8676, 0.3777, 0.6937], ["O", 0.6954, 0.3671, 0.6382], ["O", 0.0558, 0.233, 0.6999], ["O", 0.8167, 0.6598, 0.6393], ["O", 0.9709, 0.9835, 0.6419], ["O", 0.8052, 0.4467, 0.7994], ["O", 0.8546, 0.327, 0.7477], ["O", 0.2063, 0.6824, 0.8423], ["O", 0.0711, 0.9678, 0.7429], ["O", 0.6409, 0.6075, 0.8002], ["Mg", 0.1865, 0.9064, 0.7756], ["Mg", 0.1505, 0.4918, 0.9437], ["Hf", 0.7337, 0.024, 0.8285], ["O", 0.275, 0.0023, 0.8452], ["Mg", 0.6379, 0.9713, 0.6563], ["O", 0.3198, 0.3045, 0.7399], ["Mg", 0.3589, 0.8805, 0.8311], ["O", 0.3628, 0.1742, 0.6394], ["Hf", 0.6609, 0.8939, 0.7177], ["O", 0.5826, 0.6658, 0.9012], ["O", 0.9003, 0.0949, 0.8011], ["O", 0.813, 0.1418, 0.6402], ["O", 0.3508, 0.5875, 0.7838], ["O", 0.845, 0.1824, 0.8557], ["O", 0.6681, 0.3305, 0.9607], ["O", 0.8141, 0.324, 0.9149], ["Hf", 0.4964, 0.4277, 0.7191], ["Hf", 0.5068, 0.6722, 0.9407], ["O", 0.5342, 0.9459, 0.8536], ["O", 0.1264, 0.2981, 0.6383], ["Hf", 0.3008, 0.1975, 0.8212], ["O", 0.866, 0.8508, 0.9129], ["O", 0.4903, 0.9929, 0.6391], ["O", 0.5986, 0.3288, 0.7443], ["O", 0.2643, 0.8645, 0.8973], ["Hf", 0.3453, 0.0144, 0.6638], ["O", 0.0006, 0.5393, 0.6411], ["Mg", 0.6192, 0.6917, 0.834], ["O", 0.9286, 0.7209, 0.6895], ["Mg", 0.2825, 0.7119, 0.7679], ["O", 0.6588, 0.8096, 0.6396], ["O", 0.3962, 0.4855, 0.6923], ["O", 0.7306, 0.8617, 0.8568], ["Mg", 0.0236, 0.8559, 0.9373], ["O", 0.1701, 0.3443, 0.9618], ["O", 0.9718, 0.7313, 0.8581], ["Hf", 0.9786, 0.1551, 0.6606], ["O", 0.24, 0.8143, 0.6865], ["O", 0.6601, 0.7113, 0.6925], ["O", 0.6511, 0.0667, 0.7308], ["O", 0.501, 0.8203, 0.6872], ["O", 0.0345, 0.2291, 0.9092], ["O", 0.9935, 0.492, 0.9623], ["Hf", 0.9436, 0.32, 0.8863], ["O", 0.9557, 0.4819, 0.8617], ["Hf", 0.587, 0.8605, 0.8848], ["Mg", 0.1642, 0.1521, 0.7201], ["O", 0.1347, 0.0294, 0.801], ["O", 0.8063, 0.9829, 0.6853], ["O", 0.3362, 0.2066, 0.9607], ["O", 0.1726, 0.8398, 0.9586], ["Mg", 0.8307, 0.9828, 0.9373], ["O", 0.3623, 0.8999, 0.7894], ["O", 0.365, 0.369, 0.9139], ["O", 0.5843, 0.5567, 0.75], ["Hf", 0.4797, 0.6383, 0.6644], ["O", 0.1758, 0.0536, 0.9092], ["O", 0.3767, 0.2631, 0.8623], ["O", 0.477, 0.7956, 0.7454], ["O", 0.641, 0.4228, 0.6901], ["O", 0.497, 0.0013, 0.9595], ["O", 0.5023, 0.5021, 0.6385], ["Hf", 0.4729, 0.4704, 0.8757], ["O", 0.0527, 0.4489, 0.8055], ["O", 0.7483, 0.866, 0.7528], ["O", 0.2039, 0.0366, 0.6922], ["O", 0.1929, 0.8647, 0.6364], ["O", 0.6794, 0.4956, 0.9141], ["O", 0.0512, 0.2748, 0.7581], ["Hf", 0.1058, 0.8518, 0.7121], ["Mg", 0.2603, 0.5222, 0.8229], ["Hf", 0.8987, 0.2728, 0.7859], ["O", 0.6641, 0.8256, 0.9605], ["Hf", 0.9795, 0.5694, 0.8218], ["O", 0.2448, 0.3334, 0.8122], ["Mg", 0.5204, 0.3449, 0.6544], ["Hf", 0.3278, 0.0674, 0.887], ["Mg", 0.3311, 0.8429, 0.9386], ["Hf", 0.0242, 0.3723, 0.7225], ["Hf", 0.6353, 0.4376, 0.7829]]}, "structure_after_r2scan": {"lattice_angstrom": [[9.567, 5.524, 0.0], [-9.567, 5.524, 0.0], [0.0, 0.0, 46.761]], "sites_fractional": [["Ga", 0.0013, 0.504, 0.6011], ["Ga", 0.1707, 0.8406, 0.5982], ["Ga", 0.0005, 0.9986, 0.6009], ["Ga", 0.1651, 0.3316, 0.6004], ["Ga", 0.3365, 0.6646, 0.6004], ["Ga", 0.3374, 0.1678, 0.6001], ["Ga", 0.5016, 0.5011, 0.5988], ["Ga", 0.668, 0.8305, 0.5994], ["Ga", 0.4979, 0.9988, 0.5996], ["Ga", 0.6729, 0.3365, 0.599], ["Ga", 0.8318, 0.6647, 0.5992], ["Ga", 0.8314, 0.1668, 0.6006], ["N", 0.1702, 0.6685, 0.587], ["N", 0.3374, 0.0045, 0.5847], ["N", 0.1677, 0.1643, 0.5871], ["N", 0.3318, 0.497, 0.5862], ["N", 0.5018, 0.8321, 0.5865], ["N", 0.5037, 0.335, 0.5862], ["N", 0.6679, 0.6667, 0.5852], ["N", 0.8345, 0.0004, 0.5868], ["N", 0.6667, 0.1666, 0.5865], ["N", 0.8378, 0.5031, 0.5855], ["N", 0.9987, 0.8333, 0.5865], ["N", 0.9979, 0.3354, 0.5871], ["Ga", 0.1671, 0.6664, 0.545], ["Ga", 0.3344, 0.0012, 0.5439], ["Ga", 0.1669, 0.1661, 0.545], ["Ga", 0.3328, 0.4995, 0.5446], ["Ga", 0.5001, 0.8331, 0.5447], ["Ga", 0.5003, 0.3333, 0.5446], ["Ga", 0.6669, 0.6668, 0.544], ["Ga", 0.8337, 0.0002, 0.5449], ["Ga", 0.6667, 0.1666, 0.5447], ["Ga", 0.8344, 0.5006, 0.5442], ["Ga", 0.9996, 0.8336, 0.5446], ["Ga", 0.9995, 0.3339, 0.5451], ["N", 0.0, 0.5, 0.5308], ["N", 0.1667, 0.8333, 0.5308], ["N", 0.0, 0.0, 0.5308], ["N", 0.1667, 0.3333, 0.5308], ["N", 0.3333, 0.6667, 0.5308], ["N", 0.3333, 0.1667, 0.5308], ["N", 0.5, 0.5, 0.5308], ["N", 0.6667, 0.8333, 0.5308], ["N", 0.5, 0.0, 0.5308], ["N", 0.6667, 0.3333, 0.5308], ["N", 0.8333, 0.6667, 0.5308], ["N", 0.8333, 0.1667, 0.5308], ["Ga", 0.0, 0.5, 0.4889], ["Ga", 0.1667, 0.8333, 0.4889], ["Ga", 0.0, 0.0, 0.4889], ["Ga", 0.1667, 0.3333, 0.4889], ["Ga", 0.3333, 0.6667, 0.4889], ["Ga", 0.3333, 0.1667, 0.4889], ["Ga", 0.5, 0.5, 0.4889], ["Ga", 0.6667, 0.8333, 0.4889], ["Ga", 0.5, 0.0, 0.4889], ["Ga", 0.6667, 0.3333, 0.4889], ["Ga", 0.8333, 0.6667, 0.4889], ["Ga", 0.8333, 0.1667, 0.4889], ["N", 0.1667, 0.6667, 0.4752], ["N", 0.3333, 1.0, 0.4752], ["N", 0.1667, 0.1667, 0.4752], ["N", 0.3333, 0.5, 0.4752], ["N", 0.5, 0.8333, 0.4752], ["N", 0.5, 0.3333, 0.4752], ["N", 0.6667, 0.6667, 0.4752], ["N", 0.8333, 1.0, 0.4752], ["N", 0.6667, 0.1667, 0.4752], ["N", 0.8333, 0.5, 0.4752], ["N", 0.0, 0.8333, 0.4752], ["N", 1.0, 0.3333, 0.4752], ["Ga", 0.1667, 0.6667, 0.4334], ["Ga", 0.3333, 1.0, 0.4334], ["Ga", 0.1667, 0.1667, 0.4334], ["Ga", 0.3333, 0.5, 0.4334], ["Ga", 0.5, 0.8333, 0.4334], ["Ga", 0.5, 0.3333, 0.4334], ["Ga", 0.6667, 0.6667, 0.4334], ["Ga", 0.8333, 1.0, 0.4334], ["Ga", 0.6667, 0.1667, 0.4334], ["Ga", 0.8333, 0.5, 0.4334], ["Ga", 0.0, 0.8333, 0.4334], ["Ga", 1.0, 0.3333, 0.4334], ["N", 0.0, 0.5, 0.4197], ["N", 0.1667, 0.8333, 0.4197], ["N", 0.0, 0.0, 0.4197], ["N", 0.1667, 0.3333, 0.4197], ["N", 0.3333, 0.6667, 0.4197], ["N", 0.3333, 0.1667, 0.4197], ["N", 0.5, 0.5, 0.4197], ["N", 0.6667, 0.8333, 0.4197], ["N", 0.5, 0.0, 0.4197], ["N", 0.6667, 0.3333, 0.4197], ["N", 0.8333, 0.6667, 0.4197], ["N", 0.8333, 0.1667, 0.4197], ["Ga", 0.0, 0.5, 0.3779], ["Ga", 0.1667, 0.8333, 0.3779], ["Ga", 0.0, 0.0, 0.3779], ["Ga", 0.1667, 0.3333, 0.3779], ["Ga", 0.3333, 0.6667, 0.3779], ["Ga", 0.3333, 0.1667, 0.3779], ["Ga", 0.5, 0.5, 0.3779], ["Ga", 0.6667, 0.8333, 0.3779], ["Ga", 0.5, 0.0, 0.3779], ["Ga", 0.6667, 0.3333, 0.3779], ["Ga", 0.8333, 0.6667, 0.3779], ["Ga", 0.8333, 0.1667, 0.3779], ["N", 0.1667, 0.6667, 0.3642], ["N", 0.3333, 1.0, 0.3642], ["N", 0.1667, 0.1667, 0.3642], ["N", 0.3333, 0.5, 0.3642], ["N", 0.5, 0.8333, 0.3642], ["N", 0.5, 0.3333, 0.3642], ["N", 0.6667, 0.6667, 0.3642], ["N", 0.8333, 1.0, 0.3642], ["N", 0.6667, 0.1667, 0.3642], ["N", 0.8333, 0.5, 0.3642], ["N", 0.0, 0.8333, 0.3642], ["N", 1.0, 0.3333, 0.3642], ["H", 0.3333, 1.0, 0.3424], ["H", 0.1667, 0.1667, 0.3424], ["H", 0.3333, 0.5, 0.3424], ["H", 0.5, 0.8333, 0.3424], ["H", 0.6667, 0.6667, 0.3424], ["H", 0.6667, 0.1667, 0.3424], ["H", 0.8333, 0.5, 0.3424], ["H", 0.0, 0.8333, 0.3424], ["H", 1.0, 0.3333, 0.3424], ["Ga", 0.9972, 0.4988, 0.0013], ["Ga", 0.1646, 0.8333, 0.9973], ["Ga", 0.0016, 0.0035, 0.999], ["Ga", 0.1664, 0.3336, 0.001], ["Ga", 0.3292, 0.6636, 0.001], ["Ga", 0.3304, 0.1668, 0.9998], ["Ga", 0.5004, 0.4999, 0.0017], ["Ga", 0.6662, 0.8335, 0.0007], ["Ga", 0.4967, 0.9985, 0.9993], ["Ga", 0.6658, 0.3313, 0.0019], ["Ga", 0.834, 0.6677, 0.0005], ["Ga", 0.8313, 0.165, 0.9996], ["N", 0.1647, 0.6673, 0.0136], ["N", 0.3313, 0.0004, 0.0129], ["N", 0.1656, 0.167, 0.0141], ["N", 0.3335, 0.4997, 0.0145], ["N", 0.4978, 0.8323, 0.0134], ["N", 0.4992, 0.3323, 0.014], ["N", 0.6673, 0.6676, 0.0141], ["N", 0.8335, 0.9994, 0.0133], ["N", 0.6642, 0.1641, 0.0138], ["N", 0.8309, 0.4988, 0.0145], ["N", 0.0008, 0.8367, 0.013], ["N", 0.9973, 0.3311, 0.0139], ["Ga", 0.1665, 0.6676, 0.0553], ["Ga", 0.3328, 0.9998, 0.0548], ["Ga", 0.1664, 0.1664, 0.0555], ["Ga", 0.3332, 0.5, 0.0559], ["Ga", 0.4998, 0.8335, 0.0553], ["Ga", 0.4996, 0.3328, 0.0557], ["Ga", 0.6673, 0.6671, 0.0557], ["Ga", 0.834, 0.0001, 0.0552], ["Ga", 0.6663, 0.1658, 0.0555], ["Ga", 0.8332, 0.5001, 0.0559], ["Ga", 0.0009, 0.8344, 0.0548], ["Ga", 0.9994, 0.3328, 0.0555], ["N", 0.0, 0.5, 0.0692], ["N", 0.1667, 0.8333, 0.0692], ["N", 0.0, 0.0, 0.0692], ["N", 0.1667, 0.3333, 0.0692], ["N", 0.3333, 0.6667, 0.0692], ["N", 0.3333, 0.1667, 0.0692], ["N", 0.5, 0.5, 0.0692], ["N", 0.6667, 0.8333, 0.0692], ["N", 0.5, 0.0, 0.0692], ["N", 0.6667, 0.3333, 0.0692], ["N", 0.8333, 0.6667, 0.0692], ["N", 0.8333, 0.1667, 0.0692], ["Ga", 0.0, 0.5, 0.1111], ["Ga", 0.1667, 0.8333, 0.1111], ["Ga", 0.0, 0.0, 0.1111], ["Ga", 0.1667, 0.3333, 0.1111], ["Ga", 0.3333, 0.6667, 0.1111], ["Ga", 0.3333, 0.1667, 0.1111], ["Ga", 0.5, 0.5, 0.1111], ["Ga", 0.6667, 0.8333, 0.1111], ["Ga", 0.5, 0.0, 0.1111], ["Ga", 0.6667, 0.3333, 0.1111], ["Ga", 0.8333, 0.6667, 0.1111], ["Ga", 0.8333, 0.1667, 0.1111], ["N", 0.1667, 0.6667, 0.1248], ["N", 0.3333, 1.0, 0.1248], ["N", 0.1667, 0.1667, 0.1248], ["N", 0.3333, 0.5, 0.1248], ["N", 0.5, 0.8333, 0.1248], ["N", 0.5, 0.3333, 0.1248], ["N", 0.6667, 0.6667, 0.1248], ["N", 0.8333, 1.0, 0.1248], ["N", 0.6667, 0.1667, 0.1248], ["N", 0.8333, 0.5, 0.1248], ["N", 0.0, 0.8333, 0.1248], ["N", 1.0, 0.3333, 0.1248], ["Ga", 0.1667, 0.6667, 0.1666], ["Ga", 0.3333, 1.0, 0.1666], ["Ga", 0.1667, 0.1667, 0.1666], ["Ga", 0.3333, 0.5, 0.1666], ["Ga", 0.5, 0.8333, 0.1666], ["Ga", 0.5, 0.3333, 0.1666], ["Ga", 0.6667, 0.6667, 0.1666], ["Ga", 0.8333, 1.0, 0.1666], ["Ga", 0.6667, 0.1667, 0.1666], ["Ga", 0.8333, 0.5, 0.1666], ["Ga", 0.0, 0.8333, 0.1666], ["Ga", 1.0, 0.3333, 0.1666], ["N", 0.0, 0.5, 0.1803], ["N", 0.1667, 0.8333, 0.1803], ["N", 0.0, 0.0, 0.1803], ["N", 0.1667, 0.3333, 0.1803], ["N", 0.3333, 0.6667, 0.1803], ["N", 0.3333, 0.1667, 0.1803], ["N", 0.5, 0.5, 0.1803], ["N", 0.6667, 0.8333, 0.1803], ["N", 0.5, 0.0, 0.1803], ["N", 0.6667, 0.3333, 0.1803], ["N", 0.8333, 0.6667, 0.1803], ["N", 0.8333, 0.1667, 0.1803], ["Ga", 0.0, 0.5, 0.2222], ["Ga", 0.1667, 0.8333, 0.2222], ["Ga", 0.0, 0.0, 0.2222], ["Ga", 0.1667, 0.3333, 0.2222], ["Ga", 0.3333, 0.6667, 0.2222], ["Ga", 0.3333, 0.1667, 0.2222], ["Ga", 0.5, 0.5, 0.2222], ["Ga", 0.6667, 0.8333, 0.2222], ["Ga", 0.5, 0.0, 0.2222], ["Ga", 0.6667, 0.3333, 0.2222], ["Ga", 0.8333, 0.6667, 0.2222], ["Ga", 0.8333, 0.1667, 0.2222], ["N", 0.1667, 0.6667, 0.2359], ["N", 0.3333, 1.0, 0.2359], ["N", 0.1667, 0.1667, 0.2359], ["N", 0.3333, 0.5, 0.2359], ["N", 0.5, 0.8333, 0.2359], ["N", 0.5, 0.3333, 0.2359], ["N", 0.6667, 0.6667, 0.2359], ["N", 0.8333, 1.0, 0.2359], ["N", 0.6667, 0.1667, 0.2359], ["N", 0.8333, 0.5, 0.2359], ["N", 0.0, 0.8333, 0.2359], ["N", 1.0, 0.3333, 0.2359], ["H", 0.3333, 1.0, 0.2577], ["H", 0.1667, 0.1667, 0.2577], ["H", 0.3333, 0.5, 0.2577], ["H", 0.5, 0.8333, 0.2577], ["H", 0.6667, 0.6667, 0.2577], ["H", 0.6667, 0.1667, 0.2577], ["H", 0.8333, 0.5, 0.2577], ["H", 0.0, 0.8333, 0.2577], ["H", 1.0, 0.3333, 0.2577], ["O", 0.4406, 0.7786, 0.9151], ["Mg", 0.253, 0.3723, 0.7709], ["O", 0.4728, 0.2666, 0.8002], ["O", 0.9539, 0.6602, 0.9102], ["O", 0.4924, 0.1689, 0.9136], ["Hf", 0.8428, 0.5054, 0.9383], ["O", 0.8519, 0.6598, 0.962], ["Hf", 0.6561, 0.1392, 0.9355], ["O", 0.5196, 0.1312, 0.6894], ["O", 0.323, 0.6478, 0.9608], ["Hf", 0.8375, 0.5072, 0.6655], ["O", 0.113, 0.515, 0.9038], ["O", 0.7994, 0.135, 0.961], ["O", 0.19, 0.5569, 0.7286], ["Hf", 0.6813, 0.2482, 0.7155], ["Hf", 0.5686, 0.6965, 0.7734], ["Hf", 0.7998, 0.6882, 0.8878], ["O", 0.0106, 0.0227, 0.9586], ["O", 0.6117, 0.8252, 0.8061], ["Hf", 0.1069, 0.6662, 0.8813], ["O", 0.7003, 0.0196, 0.9101], ["O", 0.051, 0.7359, 0.7997], ["Mg", 0.5477, 0.9809, 0.7711], ["Mg", 0.0757, 0.8705, 0.83], ["O", 0.4111, 0.5631, 0.8508], ["O", 0.2092, 0.8039, 0.7415], ["Hf", 0.5009, 0.339, 0.9377], ["Mg", 0.3352, 0.754, 0.7136], ["Hf", 0.1599, 0.1977, 0.9336], ["O", 0.6919, 0.1208, 0.7976], ["Mg", 0.1886, 0.697, 0.6517], ["O", 0.509, 0.5059, 0.9618], ["Mg", 0.9623, 0.9907, 0.773], ["O", 0.6537, 0.5534, 0.8587], ["Hf", 0.8272, 0.8074, 0.6658], ["O", 0.3341, 0.6519, 0.6404], ["O", 0.8737, 0.3777, 0.6937], ["O", 0.6983, 0.3698, 0.6379], ["O", 0.0604, 0.2355, 0.6997], ["O", 0.8186, 0.66, 0.639], ["O", 0.9747, 0.9855, 0.6417], ["O", 0.8032, 0.4325, 0.7989], ["O", 0.8558, 0.3209, 0.7476], ["O", 0.198, 0.6776, 0.8424], ["O", 0.0693, 0.9633, 0.7417], ["O", 0.6328, 0.5894, 0.8006], ["Mg", 0.1884, 0.8964, 0.7759], ["Mg", 0.1428, 0.4854, 0.9435], ["Hf", 0.7363, 0.0149, 0.828], ["O", 0.2712, 0.9927, 0.8454], ["Mg", 0.6399, 0.973, 0.6574], ["O", 0.3222, 0.2976, 0.74], ["Mg", 0.357, 0.8707, 0.8315], ["O", 0.3697, 0.1756, 0.6393], ["Hf", 0.6667, 0.8883, 0.7179], ["O", 0.5751, 0.658, 0.9013], ["O", 0.9018, 0.0862, 0.8005], ["O", 0.8149, 0.1419, 0.6403], ["O", 0.3527, 0.5768, 0.7835], ["O", 0.8445, 0.1735, 0.8555], ["O", 0.6627, 0.3269, 0.9608], ["O", 0.8064, 0.3193, 0.9144], ["Hf", 0.4996, 0.419, 0.7194], ["Hf", 0.5024, 0.6689, 0.9408], ["O", 0.5354, 0.9335, 0.853], ["O", 0.1278, 0.2977, 0.6381], ["Hf", 0.2984, 0.1859, 0.8212], ["O", 0.8571, 0.8469, 0.9136], ["O", 0.4921, 0.9887, 0.6386], ["O", 0.5978, 0.317, 0.7441], ["O", 0.2573, 0.8576, 0.8975], ["Hf", 0.3504, 0.0143, 0.6638], ["O", 0.0028, 0.5394, 0.6409], ["Mg", 0.6136, 0.6793, 0.834], ["O", 0.9336, 0.7194, 0.6889], ["Mg", 0.281, 0.6979, 0.767], ["O", 0.6624, 0.8111, 0.6397], ["O", 0.4056, 0.4829, 0.6921], ["O", 0.7323, 0.8461, 0.8579], ["Mg", 0.016, 0.8498, 0.9373], ["O", 0.1646, 0.3396, 0.9619], ["O", 0.965, 0.7257, 0.8578], ["Hf", 0.9807, 0.1561, 0.6607], ["O", 0.2449, 0.8145, 0.6861], ["O", 0.6665, 0.7114, 0.6922], ["O", 0.658, 0.0615, 0.7305], ["O", 0.5052, 0.818, 0.6877], ["O", 0.0314, 0.2281, 0.9094], ["O", 0.9863, 0.4876, 0.962], ["Hf", 0.9368, 0.3141, 0.8861], ["O", 0.9488, 0.474, 0.8614], ["Hf", 0.5898, 0.8554, 0.8851], ["Mg", 0.1643, 0.149, 0.7198], ["O", 0.1341, 0.0189, 0.8003], ["O", 0.8127, 0.9833, 0.6858], ["O", 0.3314, 0.2021, 0.9609], ["O", 0.1679, 0.8362, 0.9585], ["Mg", 0.827, 0.9818, 0.9378], ["O", 0.3609, 0.8856, 0.7897], ["O", 0.3571, 0.3605, 0.9141], ["O", 0.5911, 0.5501, 0.7496], ["Hf", 0.4841, 0.6381, 0.6647], ["O", 0.1688, 0.0475, 0.9093], ["O", 0.3703, 0.2535, 0.8625], ["O", 0.4817, 0.7902, 0.7457], ["O", 0.6439, 0.4168, 0.6901], ["O", 0.4931, 0.9975, 0.9596], ["O", 0.5068, 0.5056, 0.6379], ["Hf", 0.467, 0.4608, 0.8759], ["O", 0.0533, 0.4417, 0.8054], ["O", 0.7518, 0.8568, 0.7531], ["O", 0.2098, 0.0367, 0.6921], ["O", 0.1964, 0.8648, 0.6363], ["O", 0.6712, 0.4894, 0.9142], ["O", 0.0547, 0.2747, 0.7581], ["Hf", 0.1099, 0.851, 0.7118], ["Mg", 0.2571, 0.5081, 0.8224], ["Hf", 0.8993, 0.2649, 0.7856], ["O", 0.659, 0.8222, 0.9606], ["Hf", 0.977, 0.5598, 0.8213], ["O", 0.2426, 0.3216, 0.8122], ["Mg", 0.524, 0.3501, 0.6541], ["Hf", 0.321, 0.0605, 0.8872], ["Mg", 0.3268, 0.8397, 0.9384], ["Hf", 0.0291, 0.373, 0.7229], ["Hf", 0.633, 0.4242, 0.7828]]}, "definitions": "The barrier for holes is the channel's valence edge less the insulator's, and that for electrons is the insulator's conduction edge less the channel's. By our own rule, the glass's valence edge passes over one filled level for every 20 anions, which in oxides usually puts it 0.2 to 0.7 eV under the highest, and with nitrogen can put it further. Its conduction edge passes over up to as many empty levels that are spread over fewer than ten atoms.", "run_times": ["r²SCAN and HSE06 on the channel's crystal (4 atoms): 11 s on 16 vCPUs (Intel Xeon).", "melt, quench and vibrations of the glass with PET-MAD, 6 runs (104 atoms): 1,534 to 2,556 s each on 4 vCPUs (AMD EPYC).", "r²SCAN relaxation of the glass in the DFT code, 6 runs (104 atoms): 89 to 651 s each on 16 vCPUs (AMD EPYC, Intel Xeon).", "levels of the glass in the DFT code, once with HSE06 and twice with dielectric-dependent PBE0, 6 runs (104 atoms): 507 to 1,567 s each on 16 vCPUs (AMD EPYC, Intel Xeon).", "melt and quench of the insulator on the channel with PET-MAD, 10 runs (294 atoms): 1,139 to 3,382 s each on 16 vCPUs (AMD EPYC).", "r²SCAN relaxation of the stack in the DFT code, 10 runs (384 atoms): 464 to 946 s each on 16 vCPUs (AMD EPYC, Intel Xeon)."]}